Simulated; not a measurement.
{"formula": "La2CuGaSe5", "space_group": "Cmc2_1", "property": "point defect", "of": {"defect": "N on Se's site", "site": ["Se", "4a", 0, 0.2933, 0.0264]}, "method": {"name": "DD-RSH-CAM supercell at one k-point, with the atoms held where r²SCAN+rVV10 left them after a search in PBEsol, and corrected for its size", "program": "VASP 6.6.1, with our DFT code for the band gap and the permittivities, and pydefect 0.10.1 for the correction", "known_error": "Four deep acceptors' levels were 0.4 to 1.2 eV deeper than measured."}, "notes": ["Each charge's spin was chosen at a k-point that splits degenerate levels, and in PBEsol unless another came close there, so a higher one may be the true one. Only the nearest neighbours are listed, so longer bonds may be left out.", "The remaining notes are on the crystal's structure and ground state.", "r²SCAN+rVV10 puts Cu's and Ag's filled d levels too high, so such a compound's gap is typically 0.6 to 1.1 eV too narrow, and can close."], "caution": "Some of these results are doubtful; see the notes after them.", "structure": {"cell": {"a": 4.085, "b": 17.989, "c": 11.919}, "sites": [["La", "4a", 0, 0.1174, 0], ["La", "4a", 0, 0.1323, 0.3838], ["Cu", "4a", 0, 0.2457, 0.6018], ["Ga", "4a", 0, 0.4259, 0.2312], ["Se", "4a", 0, 0.0434, 0.6251], ["Se", "4a", 0, 0.2933, 0.0264], ["Se", "4a", 0, 0.3136, 0.3373], ["Se", "4a", 0, 0.3614, 0.6894], ["Se", "4a", 0, 0.4992, 0.903]], "relaxed_in": "r²SCAN+rVV10", "starting_structure": "a calculated one from the Alexandria database"}, "values": {"host_band_gap_eV": 1.61, "stable_charges": [0, -1], "further_charges_may_be_stable": true, "transition_levels": [{"charges": "0/-1", "above_valence_band_eV": 0.81, "below_conduction_band_eV": 0.79}]}, "ground_state": {"method": "r²SCAN+rVV10", "program": "our DFT code", "energy_above_hull_meV_per_atom": 43, "magnetic_order": "none"}, "notes_on_the_results": {"notes": ["Charges from +3 to −1 were calculated, in a supercell of 54 atoms whose images lie 10.9 Å apart. There, at one mean-value k-point, away from Γ, VASP relaxed 19 defect structures with PBEsol, and then, with r²SCAN+rVV10, the best at each charge that the defect held. A relaxation stops, often at its first step in the second functional, once it is predicted to gain under 4 meV more in the first or 8 meV in the second, and that gain is counted. One that runs out of steps may have up to 50 meV left. The size correction (after Kumagai and Oba) uses a static permittivity of 16.7 to 18.6 by axis. Of three sites it is on the one that is lowest at a charge of −1, by 0.30 and 0.31 eV in PBEsol. Its other charges were started only there, and on another site its levels may differ. Of the five sites that Se has, only three were calculated.", "VASP then ran DD-RSH-CAM on six of the defect's structures and on the perfect cell, with the atoms held. Those are the states that were stable in r²SCAN or might become so, and the hybrid hasn't tested any other charge. The valence-band top is the perfect cell's highest level, moved by r²SCAN's step from its k-point to the true top, and the gap of 1.6 eV is DD-RSH-CAM's by our DFT code. DD-RSH-CAM's share of exact exchange falls from 100% at short range to 11% at long range, which is the inverse of the crystal's electronic permittivity, and is half way between at 0.4 Å. In our tests DD-RSH-CAM gives Cu₂O its measured gap, but makes those of CuCl, CuBr and CuI 0.5 to 0.8 eV too wide.", "A charge of +1 isn't counted, since its last carriers may belong to the host, and stay near the defect only in so small a cell. But it may be a real state of the defect.", "As the Fermi level rises through the gap, the defect's charge seems to go from +1 to 0, then −1. (+1/0) isn't settled, and came out 0.24 eV above the valence-band top and 1.37 eV below the conduction-band bottom. (0/−1) lies 0.81 eV above the valence-band top and 0.79 eV below the conduction-band bottom.", "Counting from the valence-band top, the study from r²SCAN+rVV10's energies, in HSE06's gap of 1.4 eV, has (0/−1) at 0.62 eV. That puts (0/−1) 0.79 eV below HSE06's conduction-band bottom.", "At a charge of −1, it has 2 Cu at 1.95 to 1.99 Å and 2 La at 2.34 Å, where Se had 2 Cu at 2.34 Å and 3 La at 2.98 to 3.18 Å (of which 1 La is now 3.48 Å away), and lies 0.4 Å off the site, and one Cu atom has moved 1.3 Å towards the defect's site. At a charge of 0, with one unpaired electron and 68% of the atoms' spin on one Cu, it has 2 Cu at 1.89 to 1.95 Å and 2 La at 2.45 to 2.48 Å, where Se had 2 Cu at 2.34 Å and 3 La at 2.98 to 3.18 Å (of which 1 La is now 3.49 Å away), and lies 0.4 Å off the site, and one Cu atom has moved 1.4 Å off its site. At a charge of +1, with two unpaired electrons and 86% of the atoms' spin on two Cu and one N, it has 2 Cu at 1.91 Å and 2 La at 2.54 Å, where Se had 2 Cu at 2.34 Å and 3 La at 2.98 to 3.18 Å (of which 1 La is now 3.66 Å away), and lies 0.4 Å off the site, and 2 Cu atoms have moved 0.7 to 0.8 Å towards the defect's site.", "At a charge of +3, DD-RSH-CAM leaves a force of 1.1 eV/Å, net of any in the perfect cell, on an atom of a localised state that misses being stable by 0.41 eV, so that state might gain up to some tenths of an eV by relaxing.", "Much of the conduction-band bottom lies on La, whose 4f levels r²SCAN+rVV10 misplaces, so the defect's levels are less sure than usual."]}, "run_times": {"this_property": ["Our DFT code, r²SCAN DFPT permittivity and Born charges with their ground state (18 atoms, 81 k-points, 192-point k-mesh for the density and further k-points of its own for the field's response): 5.0 min on 16 vCPUs (Intel Xeon).", "Our DFT code, RPA@r²SCAN dielectric matrix at one q-point with its ground state (18 atoms, 3 k-points, 1,827 empty bands, 150 eV screening cutoff): 3.2 min on 16 vCPUs (Intel Xeon).", "Our DFT code, DD-RSH-CAM single point (18 atoms, 60 k-points): 9.3 min on 32 vCPUs (Intel Xeon).", "Our DFT code, r²SCAN single point, 2 runs (18 atoms): 20 s (24 k-points) and 55 s (120 k-points) on 4 vCPUs (AMD EPYC).", "Our DFT code, r²SCAN single point with band energies (18 atoms, 81 k-points, bands at 86 k-points): 35 s on 16 vCPUs (AMD EPYC).", "Our DFT code, r²SCAN single point with band energies, 2 runs (18 atoms, 81 k-points, bands at 4 k-points): 42 to 49 s each on 4 vCPUs (AMD EPYC).", "Our DFT code, HSE06 single point (18 atoms, 60 k-points): 5.3 min on 32 vCPUs (AMD EPYC).", "Our DFT code, r²SCAN DFPT Γ-point phonons, permittivity and Born charges with their ground state (18 atoms, 81 k-points, 192-point k-mesh for the density and further k-points of its own for the field's response): 5.6 min on 16 vCPUs (AMD EPYC).", "pydefect, finite-size charge corrections, 29 runs: 2 to 5 s each on 4 vCPUs (AMD EPYC), summing to 67 s.", "Its runs, timed or not, include those on the perfect crystal, and the semilocal search for the defect's structures."]}}